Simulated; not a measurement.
{"formula": "CaPdAl5", "space_group": "P4/mmm", "property": "Bader charges", "method": {"name": "r²SCAN, with Bader's analysis of the density", "program": "our DFT code", "known_error": "In our tests on over 100 crystals, our DFT code's and VASP's mean charges of an element differed by 0.01 e in the median, and by about 0.3 e at most, in perchlorates, where our DFT code's match a calculation with all the electrons."}, "notes": ["Sites are numbered by element in the order of the structure's list, and are given only where an element's atoms differ by 0.05 e or more.", "A Bader charge is not an oxidation state: in a salt it's usually smaller, and in an alloy it also counts how the atoms share the space.", "Our own script averages the atoms' charges, and gives any maximum of the density on a bond between two like atoms of a non-metal or metalloid to those atoms.", "Electrons between the atoms, as in an electride, count as an atom's unless the density has a maximum there."], "values": {"mean_charges_e": {"Ca": 1.15, "Pd": -3.71, "Al": 0.51}, "charges_of_unlike_sites_e": {"Al1": -0.4, "Al2": 0.74}, "mean_basin_volumes_Å3": {"Ca": 12.5, "Pd": 35.0, "Al": 16.2}}, "structure": {"cell": {"a": 4.324, "c": 6.868}, "sites": [["Ca", "1a", 0, 0, 0], ["Pd", "1b", 0, 0, 0.5], ["Al", "1c", 0.5, 0.5, 0], ["Al", "4i", 0, 0.5, 0.2988]], "relaxed_in": "r²SCAN", "starting_structure": "a calculated one from the Alexandria database"}, "ground_state": {"method": "r²SCAN", "program": "our DFT code", "energy_above_hull_meV_per_atom": 93, "magnetic_order": "none"}, "run_times": {"this_property": ["Our DFT code, r²SCAN single point with Bader charges (7 atoms, 640 k-points): 14 s on 4 vCPUs (AMD EPYC)."]}}